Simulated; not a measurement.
{"formula": "NaLa(SeO4)2", "space_group": "P-1", "property": "refractive index and optical absorption", "method": {"name": "r²SCAN by independent particles, moved to HSE06's gap, without excitons, local fields, phonons or spin–orbit coupling", "program": "dft", "known_error": "In our tests on 54 crystals with direct gaps over 1.2 eV, it missed the refractive index measured below the gap by 3% on average, while Abbe numbers were about a quarter too high, and absorption near the edge was often only half the measured."}, "notes": ["r²SCAN misplaces the f levels of La, so the transitions from or to them are unreliable.", "The remaining notes are on the crystal's structure and ground state.", "The gap in r²SCAN is typically 20 to 30% too narrow, by our tests."], "caution": "The crystal's structure or ground state is in some doubt; see the notes after the results.", "values": {"refractive_index_at_long_wavelengths": 1.73, "electronic_permittivity": 2.98, "refractive_index_at_589_nm": 1.75, "refractive_index_at_589_nm_by_polarisation": {"at 26° from c": 1.73, "at 8° from b": 1.73, "at 16° from a": 1.78}, "birefringence_at_long_wavelengths": 0.052, "birefringence_at_589_nm": 0.054, "abbe_number": 52, "onset_of_direct_absorption_at_1_per_μm_eV": 6.41, "onset_above_band_gap_eV": 0.55, "onset_of_direct_absorption_at_10_per_μm_eV": 6.91, "direct_absorption_at_589_nm_per_μm": 0, "efficiency_of_an_ideal_solar_cell_0.5_μm_thick_by_direct_absorption_percent": 0.0}, "structure": {"cell": {"a": 6.675, "b": 7.19, "c": 7.44, "alpha": 81.03, "beta": 82.52, "gamma": 89.58}, "sites": [["Na", "2i", 0.0709, 0.1912, 0.2159], ["La", "2i", 0.3562, 0.6945, 0.3012], ["Se", "2i", 0.1331, 0.3146, 0.7176], ["Se", "2i", 0.4275, 0.7858, 0.7886], ["O", "2i", 0.0042, 0.8536, 0.3362], ["O", "2i", 0.0308, 0.5154, 0.2617], ["O", "2i", 0.2518, 0.2457, 0.8949], ["O", "2i", 0.2735, 0.7977, 0.9777], ["O", "2i", 0.2882, 0.7882, 0.6216], ["O", "2i", 0.3198, 0.3847, 0.5501], ["O", "2i", 0.4093, 0.0373, 0.2576], ["O", "2i", 0.4387, 0.4054, 0.1827]], "relaxed_in": "r²SCAN", "starting_structure": "a guess, made by putting other elements into another crystal's structure, and relaxing or resizing it with learned potentials"}, "ground_state": {"method": "r²SCAN", "program": "dft", "energy_above_hull_meV_per_atom": 6, "magnetic_order": "none"}, "notes_on_the_results": {"notes": ["Every transition is moved up by 1.31 eV, which makes the least direct gap 5.94 eV, as in HSE06. The band gap in HSE06 is 5.86 eV, and without phonons nothing is absorbed between the two.", "The transition across r²SCAN's least direct gap, at Γ, is forbidden or nearly so: its Kane energy 2|p|²/m is under 0.01 eV. The first transition at that point whose mean Kane energy is 1 eV or more lies 0.86 eV higher.", "Direct absorption that is under 1 per μm, but can still matter in a thick piece, begins at the least direct gap of 5.94 eV.", "Some polarisation reaches 1 per μm at 6.16 eV, and at 6.60 eV all of them do, a spread of 0.45 eV. The first polarisation lies at 24° from c and the last at 22° from a, 83° apart.", "Up to 13 eV, the mean ε₂, smoothed by 0.1 eV, has peaks of 3.3 at 9.4 eV and 4.0 at 11.7 eV.", "The onsets share the error of HSE06's gap. In our tests on crystals other than halides to which it gave 4 to 6 eV, HSE06 missed 14 measured band gaps by 0.4 eV on average, nearly always too narrow, and 28 edges of absorption by as much, either way.", "The remaining notes are on the crystal's structure and ground state.", "The crystal lies 6 meV per atom above another structure of this formula, one built by analogy with a form of NaLaS₂O₈, in space group P-1 too but with its atoms arranged differently."]}, "run_times": {"this_property": ["HSE06 single point with band energies (24 atoms, 16 k-points, bands at 2 k-points): 33 s on 16 vCPUs (Intel Xeon).", "r²SCAN single point with independent-particle optics (24 atoms, 54 k-points, 198 bands, k·p interpolation between the k-points): 59 s on 16 vCPUs (Intel Xeon).", "r²SCAN single point with independent-particle optics (24 atoms, 54 k-points, 1 k-point for the optics, 71 empty bands): 24 s on 16 vCPUs (Intel Xeon).", "Together these used 31 vCPU-minutes."]}}